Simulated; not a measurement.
{"formula": "ZrSn2Se4", "space_group": "Pbam", "property": "band gap under pressure", "method": {"name": "r²SCAN+rVV10, from cells of slightly less and more volume with the shape and atoms relaxed, at 0 K", "program": "dft", "known_error": "In our tests of r²SCAN on nine mostly stiff crystals without moments, the gap's dE/d ln V was on average 1.0 eV from the measured one and its dE/dP 7 meV per GPa, though a soft crystal's error per GPa can be many times that."}, "notes": ["Its molecules, chains or layers are only weakly bound to one another, so the modulus, and any slope per GPa, is rough.", "The slopes leave out spin–orbit coupling, which can change them."], "caution": "The crystal's structure or ground state is in some doubt; see the notes after the results.", "values": {"gap_slope_with_pressure_meV_per_GPa": -160, "gap_slope_with_log_volume_eV": 2.96, "least_direct_gap_slope_with_log_volume_eV": 2.59, "hydrostatic_bulk_modulus_GPa": 18.4}, "structure": {"cell": {"a": 7.953, "b": 12.875, "c": 3.896}, "sites": [["Zr", "2a", 0, 0, 0], ["Sn", "4h", 0.1628, 0.3479, 0.5], ["Se", "4g", 0.1099, 0.8011, 0], ["Se", "4h", 0.2237, 0.0505, 0.5]], "relaxed_in": "r²SCAN+rVV10", "starting_structure": "a calculated one from the Alexandria database"}, "ground_state": {"method": "r²SCAN+rVV10", "program": "dft", "energy_above_hull_meV_per_atom": 38, "band_gap_eV": 0.7, "band_gap_with_spin_orbit_eV": 0.68, "magnetic_order": "none"}, "notes_on_the_results": {"notes": ["With 2% less and more volume (steps of 0.02 in ln V), and the shape and atoms relaxed, the pressure changes by +0.39 and −0.34 GPa, which is a bulk modulus of 18.4 GPa. Each 1% of volume changes a by 0.56%, b by 0.39% and c by 0.05%.", "The r²SCAN+rVV10 gap changes by −61 meV when squeezed and by +57 meV when stretched, so dE/d ln V is 2.96 eV and dE/dP is −160.4 meV per GPa.", "The least direct gap changes by −53 meV when squeezed and by +51 meV when stretched, so its dE/d ln V is 2.59 eV and its dE/dP is −140.6 meV per GPa.", "The remaining notes are on the crystal's structure and ground state.", "At its size, the gap in r²SCAN+rVV10 is typically 20 to 40% too narrow, by our tests, and can be under half the real one."]}, "run_times": {"this_property": ["r²SCAN+rVV10 relaxation in a fixed cell, 8 runs (14 atoms, 120 k-points): from 13 s (1 step) to 32 s (5 steps) on 16 vCPUs (AMD EPYC), summing to 2.8 min.", "r²SCAN+rVV10 single point with band energies, 3 runs (14 atoms, 60 k-points, bands at 29 k-points): 9 to 11 s each on 16 vCPUs (AMD EPYC), summing to 30 s.", "Together these used 53 vCPU-minutes."]}}